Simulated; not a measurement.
{"molecule": "RuMeCl3", "what": "How trichloro(methyl)ruthenium ionises, takes up an electron and breaks into ions, in the gas", "formula": "CH3Cl3Ru", "ligands": {"Me": "methyl"}, "about": "Each species is calculated as one molecule in vacuum, in its lowest form found. Molecules are chosen to fill series, and some have never been made.", "series": ["The ions of MMeCl3, in the gas", "The ions of RuCl3X, in the gas", "The ions of RuMe₄₋ₙClₙ, in the gas", "The ions of RuMeClₙ, in the gas", "Ions by the loss of Me from MMeCl3, in the gas", "Ions by the loss of X from RuCl3X, in the gas", "Ions by the loss of Me from RuMeClₙ, in the gas", "Ions by the loss of Cl from MMeCl3, in the gas", "Ions by the loss of Cl from RuCl3X, in the gas", "Ions by the loss of Cl from RuMeClₙ, in the gas"], "method": {"program": "PySCF 2.15.1, with density fitting. Our own code converges most of its orbitals, by direct minimisation, moves the atoms, and does some of its sums in a faster order.", "structures": "Relaxed in ωB97X-D3(BJ) and def2-TZVP (def2-SVP on C and H past 12 atoms), with core potentials beyond Kr, and with diffuse s and p functions for an anion. Differences of its forces gave the harmonic vibrations. Hirshfeld's charges and spins rest on spherical, spin-restricted Hartree–Fock atoms in their ground configurations, with fractional fillings.", "search": "A neutral's shapes, conformers and spins were searched with the learned potential OrbMol-v2, and then with DFT. Each ion was relaxed in its likely spins, first in def2-SVP, from the neutral's structure, from forms that the potential proposed and, with up to 8 atoms, from stretched and bent ones. It's the lowest form that any start reached, even if its bonds changed. Other isomers weren't searched for, and may lie lower.", "energies": "Differences of single points on those structures, with all electrons and scalar relativity (X2C), in x2c-TZVPPall with diffuse s, p and d functions (on H, x2c-TZVPall with a diffuse s). Each electronic state is the lowest found in ωB97X-D3(BJ), and the other methods start from it. Open shells are unrestricted, and so is a singlet where that was found to lower it. The main method is ωB97M-V, whose VV10 term is added after convergence, and B2GP-PLYP is a double hybrid. Each species has the spin that is lowest in ωB97M-V, unless all three other functionals put another lower. PBE0, and r²SCAN more so, tend to spread a hole or an extra electron too widely, which makes such ions too stable. An anion counts only if it holds its electron, in ωB97M-V and at its own structure, since the energy of one that doesn't depends on the basis.", "CCSD(T)": "On BHandHLYP's determinant of the same state, in x2c-QZVPPall with diffuse s to f functions (on H, x2c-TZVPPall with diffuse s and p). The empty orbitals are cut to the natural ones with fillings over about 10⁻⁴, and MP2 adds the rest. The valence is correlated, with the outer core of groups 1 to 12 and the filled d shell of groups 13 and 14. It isn't extrapolated to a complete basis.", "shared_terms": "Every method's value includes the same spin–orbit shift, from two-component X2C with Boettger's screening, in a split-valence basis, with 30% exact and 70% non-collinear Slater exchange, whose spin part is scaled where a transition metal's spin would otherwise change. In tests that scaling itself lowered a state by up to 0.14 eV (2% of an ionisation energy), and which states had it isn't recorded. The shift can also miss much of a degenerate level's lowering, which matters most in small radicals of heavy metals. Adiabatic values and thresholds are for 0 K, with the same unscaled zero-point energies. Vertical ones have none. An affinity is positive where the anion lies below the neutral.", "neutrals_whose_search_was_refined_in_PBE0-D3(BJ)_in_dft": ["RuCl3", "CH3"]}, "checks_against_measurements": ["On 24 measured vertical ionisation energies of transition metals' compounds (d⁰ and d¹⁰ halides and oxides, metallocenes and two carbonyls), ωB97M-V is off by a mean of 0.22 eV (2.3%), which passes the limit of 5% that was set beforehand, as do its trends. It had no case like this one, so this counts as unchecked.", "On 23 measured adiabatic ionisation energies of transition metals' compounds (small oxides, carbonyls, Cp compounds and three monofluorides), ωB97M-V is off by a mean of 0.22 eV (2.9%), which passes the limit of 5% that was set beforehand, as do its trends. It had no case like this one, so this counts as unchecked.", "On 36 measured adiabatic electron affinities of transition metals' compounds (mostly oxides and carbonyls, with only two halides), ωB97M-V is off by a mean of 0.20 eV (9.8%), which passes the limit of 12% that was set beforehand, as do its trends. It had no case like this one, so this counts as unchecked.", "On 14 measured vertical detachment energies (two thirds of them of metal halides' closed-shell anions), ωB97M-V is off by a mean of 0.13 eV (2.7%), but that is too few to judge. It gave no value for 1 more. Its mean signed error is -2.0%, and its largest is 0.22 eV. Its differences between related molecules are 17% off, and 5 of the 5 that are clearly not zero have the right sign. The other methods' mean errors are PBE0-D3(BJ) 11.1% on 14, r²SCAN-D4 15.0% on 14, B2GP-PLYP-D3(BJ) 5.4% on 14, CCSD(T) 1.2% on 14.", "On 16 measured thresholds of dissociative ionisation (of halomethanes, three hydrides and three carbonyls), ωB97M-V is off by a mean of 0.25 eV (2.1%), which passes the limit of 3% that was set beforehand, as do its trends. It had no case like this one, so this counts as unchecked.", "Vertical affinities and the other thresholds have no check of their own."], "check_of_the_search": "120 of these molecules, of up to 25 atoms, were drawn at random and calculated again from other starts, with twice the search. Of 63 main-group ones, 59 kept their ionisation energies and adiabatic affinity within 0.05 eV (about 0.5% of an ionisation energy), and in 1 a value changed by over 0.2 eV or only one search found the ion. Of 57 with a transition metal, 54 kept their ionisation energies and adiabatic affinity within 0.05 eV (about 0.5% of an ionisation energy), and in none a value changed by over 0.2 eV or only one search found the ion.", "check_in_a_second_code": "Psi4 1.11 repeated ωB97M-V's single points for 56 small molecules drawn at random, from its own first guess and with no search for the electronic state. Of 99 adiabatic ionisation energies and affinities, 88 agree within 0.02 eV (about 0.2% of an ionisation energy, or 1% of an affinity), and 9 differ by over 0.1 eV. In 8 of those Psi4's total energies are the higher, as they would be if it stopped in a higher state. The median difference is 0.3 meV. ", "doubts": ["Some of these results are doubtful; see the notes after them."], "ionisation": {"vertical_ionisation_energy": {"eV": {"ωB97M-V": 9.34, "PBE0-D3(BJ)": 9.04, "r²SCAN-D4": 8.74, "B2GP-PLYP-D3(BJ)": 8.97, "CCSD(T)": 9.14}, "agreement": "They agree on its sign, and span 0.60 eV (6% of ωB97M-V's).", "of_which_eV": {"spin–orbit": 0.01}}, "adiabatic_ionisation_energy": {"eV": {"ωB97M-V": 9.23, "PBE0-D3(BJ)": 8.93, "r²SCAN-D4": 8.68, "B2GP-PLYP-D3(BJ)": 8.87, "CCSD(T)": 9.06}, "agreement": "They agree on its sign, and span 0.55 eV (6% of ωB97M-V's).", "of_which_eV": {"zero-point": 0.0, "spin–orbit": 0.01}}, "the_ion's_relaxation_from_the_neutral's_structure_in_ωB97M-V_eV": -0.12, "the_orbital_that_is_emptied_in_ωB97M-V": {"percent_on": {"Ru 4d": 65, "Cl 3p": 32}, "rms_radius_Å": 1.6, "without_that_electron_it_is_a": "doublet"}}, "attachment": {"vertical_electron_affinity": {"eV": {"ωB97M-V": 2.58, "PBE0-D3(BJ)": 2.48, "r²SCAN-D4": 2.32, "B2GP-PLYP-D3(BJ)": 2.31, "CCSD(T)": 2.47}, "agreement": "They agree on its sign, and span 0.27 eV (10% of ωB97M-V's).", "of_which_eV": {"spin–orbit": 0.04}}, "adiabatic_electron_affinity": {"eV": {"ωB97M-V": 3.38, "PBE0-D3(BJ)": 3.16, "r²SCAN-D4": 3.0, "B2GP-PLYP-D3(BJ)": 3.05, "CCSD(T)": 3.26}, "agreement": "They agree on its sign, and span 0.38 eV (11% of ωB97M-V's).", "of_which_eV": {"zero-point": 0.03, "spin–orbit": 0.01}}, "anion's_vertical_detachment_energy": {"eV": {"ωB97M-V": 3.62, "PBE0-D3(BJ)": 3.31, "r²SCAN-D4": 3.06, "B2GP-PLYP-D3(BJ)": 3.35, "CCSD(T)": 3.42}, "agreement": "They agree on its sign, and span 0.56 eV (15% of ωB97M-V's).", "of_which_eV": {"spin–orbit": -0.04}}, "the_ion's_relaxation_from_the_neutral's_structure_in_ωB97M-V_eV": -0.8, "the_extra_electron's_orbital_in_the_relaxed_anion_in_ωB97M-V": {"percent_on": {"Ru 4d": 75, "Cl 3p": 22}, "rms_radius_Å": 1.6, "without_that_electron_it_is_a": "triplet"}}, "breaking": {"a_threshold_is": "The least energy that an electron has to bring, for two parts at rest in their lowest forms. An ion can appear later than that, since no barrier or rate of breaking is calculated, and attachment happens only at the molecule's resonances, which aren't calculated either. A negative threshold means that the step gives out energy. To break a bond into neutrals or an ion pair, an electron usually has to excite the molecule first, which can take several eV more than the energy given. Only the breaks that are listed were calculated, and another, such as one within a ligand or the loss of H2 or HX, may need less.", "breaks": [{"parts": [{"species": "RuCl3", "name": "ruthenium trichloride", "spins": {"RuCl3": "quartet", "RuCl3⁺": "triplet", "RuCl3⁻": "quintet"}, "in_ωB97M-V_eV": {"adiabatic ionisation energy": 9.7, "adiabatic electron affinity": 3.87}}, {"species": "CH3", "name": "methyl radical", "spins": {"CH3": "doublet", "CH3⁺": "singlet", "CH3⁻": "singlet"}, "in_ωB97M-V_eV": {"adiabatic ionisation energy": 9.74, "adiabatic electron affinity": 0.05}}], "thresholds": [{"bond dissociation energy at 0 K": "RuMeCl3 → RuCl3 + CH3", "eV": {"ωB97M-V": 2.05, "PBE0-D3(BJ)": 1.99, "r²SCAN-D4": 1.93, "B2GP-PLYP-D3(BJ)": 2.19, "CCSD(T)": 2.06}, "agreement": "They agree on its sign, and span 0.26 eV (13% of ωB97M-V's).", "of_which_eV": {"zero-point": -0.19, "spin–orbit": 0.0}}, {"dissociative ionisation": "e⁻ + RuMeCl3 → RuCl3⁺ + CH3 + 2 e⁻", "eV": {"ωB97M-V": 11.75, "PBE0-D3(BJ)": 11.47, "r²SCAN-D4": 11.18, "B2GP-PLYP-D3(BJ)": 11.49, "CCSD(T)": 11.57}, "agreement": "They agree on its sign, and span 0.57 eV (5% of ωB97M-V's).", "of_which_eV": {"zero-point": -0.17, "spin–orbit": 0.0}, "dissociation_energy_of_RuMeCl3⁺_into_these_in_ωB97M-V_eV": 2.52}, {"dissociative ionisation": "e⁻ + RuMeCl3 → RuCl3 + CH3⁺ + 2 e⁻", "eV": {"ωB97M-V": 11.78, "PBE0-D3(BJ)": 11.98, "r²SCAN-D4": 12.08, "B2GP-PLYP-D3(BJ)": 11.97, "CCSD(T)": 11.87}, "agreement": "They agree on its sign, and span 0.30 eV (3% of ωB97M-V's).", "of_which_eV": {"zero-point": -0.15, "spin–orbit": 0.0}, "dissociation_energy_of_RuMeCl3⁺_into_these_in_ωB97M-V_eV": 2.55}, {"dissociative attachment": "e⁻ + RuMeCl3 → RuCl3⁻ + CH3", "eV": {"ωB97M-V": -1.82, "PBE0-D3(BJ)": -1.6, "r²SCAN-D4": -1.45, "B2GP-PLYP-D3(BJ)": -1.47, "CCSD(T)": -1.76}, "agreement": "They agree on its sign, and span 0.37 eV (20% of ωB97M-V's).", "of_which_eV": {"zero-point": -0.21, "spin–orbit": 0.02}, "dissociation_energy_of_RuMeCl3⁻_into_these_in_ωB97M-V_eV": 1.56}, {"dissociative attachment": "e⁻ + RuMeCl3 → RuCl3 + CH3⁻", "eV": {"ωB97M-V": 1.99, "PBE0-D3(BJ)": 2.06, "r²SCAN-D4": 2.06, "B2GP-PLYP-D3(BJ)": 2.24, "CCSD(T)": 2.01}, "agreement": "They agree on its sign, and span 0.25 eV (13% of ωB97M-V's).", "of_which_eV": {"zero-point": -0.22, "spin–orbit": 0.0}, "dissociation_energy_of_RuMeCl3⁻_into_these_in_ωB97M-V_eV": 5.38}, {"ion pair": "e⁻ + RuMeCl3 → RuCl3⁻ + CH3⁺ + e⁻", "eV": {"ωB97M-V": 7.92, "PBE0-D3(BJ)": 8.39, "r²SCAN-D4": 8.7, "B2GP-PLYP-D3(BJ)": 8.3, "CCSD(T)": 8.05}, "agreement": "They agree on its sign, and span 0.78 eV (10% of ωB97M-V's).", "of_which_eV": {"zero-point": -0.17, "spin–orbit": 0.02}}]}, {"parts": [{"species": "RuMeCl2", "name": "dichloro(methyl)ruthenium", "spins": {"RuMeCl2": "quartet", "RuMeCl2⁺": "triplet", "RuMeCl2⁻": "triplet"}, "in_ωB97M-V_eV": {"adiabatic ionisation energy": 9.22, "adiabatic electron affinity": 2.65}}, {"species": "Cl", "name": "chlorine atom", "spins": {"Cl": "doublet", "Cl⁺": "triplet", "Cl⁻": "singlet"}, "in_ωB97M-V_eV": {"adiabatic ionisation energy": 12.99, "adiabatic electron affinity": 3.59}}], "thresholds": [{"bond dissociation energy at 0 K": "RuMeCl3 → RuMeCl2 + Cl", "eV": {"ωB97M-V": 2.5, "PBE0-D3(BJ)": 2.52, "r²SCAN-D4": 2.77, "B2GP-PLYP-D3(BJ)": 2.72, "CCSD(T)": 2.48}, "agreement": "They agree on its sign, and span 0.29 eV (12% of ωB97M-V's).", "of_which_eV": {"zero-point": -0.05, "spin–orbit": -0.03}}, {"dissociative ionisation": "e⁻ + RuMeCl3 → RuMeCl2⁺ + Cl + 2 e⁻", "eV": {"ωB97M-V": 11.72, "PBE0-D3(BJ)": 11.6, "r²SCAN-D4": 11.62, "B2GP-PLYP-D3(BJ)": 11.73, "CCSD(T)": 11.68}, "agreement": "They agree on its sign, and span 0.13 eV (1% of ωB97M-V's).", "of_which_eV": {"zero-point": -0.05, "spin–orbit": -0.08}, "dissociation_energy_of_RuMeCl3⁺_into_these_in_ωB97M-V_eV": 2.49}, {"dissociative ionisation": "e⁻ + RuMeCl3 → RuMeCl2 + Cl⁺ + 2 e⁻", "eV": {"ωB97M-V": 15.48, "PBE0-D3(BJ)": 15.5, "r²SCAN-D4": 15.79, "B2GP-PLYP-D3(BJ)": 15.6, "CCSD(T)": 15.39}, "agreement": "They agree on its sign, and span 0.40 eV (3% of ωB97M-V's).", "of_which_eV": {"zero-point": -0.05, "spin–orbit": 0.0}, "dissociation_energy_of_RuMeCl3⁺_into_these_in_ωB97M-V_eV": 6.25}, {"dissociative attachment": "e⁻ + RuMeCl3 → RuMeCl2⁻ + Cl", "eV": {"ωB97M-V": -0.16, "PBE0-D3(BJ)": 0.14, "r²SCAN-D4": 0.45, "B2GP-PLYP-D3(BJ)": 0.2, "CCSD(T)": -0.02}, "agreement": "They disagree on its sign, and span 0.61 eV (381% of ωB97M-V's).", "of_which_eV": {"zero-point": -0.09, "spin–orbit": -0.05}, "dissociation_energy_of_RuMeCl3⁻_into_these_in_ωB97M-V_eV": 3.23}, {"dissociative attachment": "e⁻ + RuMeCl3 → RuMeCl2 + Cl⁻", "eV": {"ωB97M-V": -1.09, "PBE0-D3(BJ)": -1.0, "r²SCAN-D4": -0.8, "B2GP-PLYP-D3(BJ)": -0.79, "CCSD(T)": -1.04}, "agreement": "They agree on its sign, and span 0.30 eV (28% of ωB97M-V's).", "of_which_eV": {"zero-point": -0.05, "spin–orbit": 0.01}, "dissociation_energy_of_RuMeCl3⁻_into_these_in_ωB97M-V_eV": 2.29}, {"ion pair": "e⁻ + RuMeCl3 → RuMeCl2⁺ + Cl⁻ + e⁻", "eV": {"ωB97M-V": 8.13, "PBE0-D3(BJ)": 8.08, "r²SCAN-D4": 8.05, "B2GP-PLYP-D3(BJ)": 8.22, "CCSD(T)": 8.16}, "agreement": "They agree on its sign, and span 0.17 eV (2% of ωB97M-V's).", "of_which_eV": {"zero-point": -0.05, "spin–orbit": -0.04}}]}], "notes": ["In ωB97M-V the lowest dissociative ionisation here is e⁻ + RuMeCl3 → RuMeCl2⁺ + Cl + 2 e⁻, at 11.72 eV. Another is lower in PBE0-D3(BJ), r²SCAN-D4, B2GP-PLYP-D3(BJ) and CCSD(T).", "In ωB97M-V the lowest dissociative attachment here is e⁻ + RuMeCl3 → RuCl3⁻ + CH3, at -1.82 eV. It's the lowest in the other methods too."]}, "structures": [{"species": "RuMeCl3", "spin": "singlet", "spins_relaxed": ["singlet", "triplet", "quintet"], "electronic_energies_of_other_low_spins_over_this_one_eV": {"triplet": {"ωB97M-V": 0.1, "PBE0-D3(BJ)": 0.0, "r²SCAN-D4": -0.02, "B2GP-PLYP-D3(BJ)": 0.13}, "quintet": {"ωB97M-V": 0.49, "PBE0-D3(BJ)": 0.32, "r²SCAN-D4": 0.21, "B2GP-PLYP-D3(BJ)": 0.59}}, "starts_relaxed": {"by the learned potential": 54, "by DFT": 15}, "in_ωB97X-D3(BJ)": {"parts": [{"part": "Ru", "count": 1, "Hirshfeld_charge_e": 0.51}, {"part": "Me", "count": 1, "distances_Å": {"Ru–C": 1.978}, "Hirshfeld_charge_e": -0.03}, {"part": "Cl", "count": 3, "distances_Å": {"Ru–Cl": 2.173}, "Hirshfeld_charge_e": -0.16}], "angles_degrees": {"C–Ru–Cl": [105], "Cl–Ru–Cl": [113]}, "zero_point_energy_eV": 1.097, "harmonic_wavenumbers_cm⁻¹": "97 98 98 134 135 212 411 448 449 602 764 764 1268 1435 1435 3040 3149 3150", "atoms_Å": "Ru 0.000 0.000 0.000; C -0.203 0.761 1.815; H 0.732 0.597 2.356; H -1.034 0.245 2.304; H -0.413 1.829 1.711; Cl 1.661 1.077 -0.896; Cl 0.412 -2.112 0.302; Cl -1.896 0.370 -0.994"}}, {"species": "RuMeCl3⁺", "spin": "doublet", "⟨S²⟩_in_ωB97M-V": 0.76, "spins_relaxed": ["doublet", "quartet"], "electronic_energies_of_other_low_spins_over_this_one_eV": {"quartet": {"ωB97M-V": 0.16, "PBE0-D3(BJ)": 0.06, "r²SCAN-D4": 0.02, "B2GP-PLYP-D3(BJ)": 0.22}}, "starts_relaxed": {"by the learned potential": 40, "by DFT": 16}, "in_ωB97X-D3(BJ)": {"parts": [{"part": "Ru", "count": 1, "Hirshfeld_charge_e": 0.66, "Hirshfeld_spin": 0.7}, {"part": "Me", "count": 1, "distances_Å": {"Ru–C": 1.998}, "Hirshfeld_charge_e": 0.15, "Hirshfeld_spin": 0.01}, {"part": "Cl", "count": 1, "distances_Å": {"Ru–Cl": 2.103}, "Hirshfeld_charge_e": 0.08, "Hirshfeld_spin": 0.15}, {"part": "Cl", "count": 2, "distances_Å": {"Ru–Cl": 2.12}, "Hirshfeld_charge_e": 0.05, "Hirshfeld_spin": 0.07}], "angles_degrees": {"C–Ru–Cl": [103], "Cl–Ru–Cl": [110, 117, 118]}, "zero_point_energy_eV": 1.097, "harmonic_wavenumbers_cm⁻¹": "24 85 126 132 158 204 447 458 515 556 743 774 1266 1396 1417 3045 3162 3189", "atoms_Å": "Ru 0.000 0.000 0.000; C -0.143 0.820 1.816; H 0.805 0.647 2.329; H -0.966 0.263 2.275; H -0.384 1.876 1.684; Cl 1.588 1.076 -0.863; Cl 0.344 -2.050 0.416; Cl -1.935 0.277 -0.815"}}, {"species": "RuMeCl3⁻", "spin": "doublet", "⟨S²⟩_in_ωB97M-V": 0.76, "spins_relaxed": ["doublet", "quartet", "sextet"], "electronic_energies_of_other_low_spins_over_this_one_eV": {"quartet": {"ωB97M-V": 0.06, "PBE0-D3(BJ)": -0.03, "r²SCAN-D4": -0.11, "B2GP-PLYP-D3(BJ)": 0.01}}, "starts_relaxed": {"by the learned potential": 60, "by DFT": 19}, "in_ωB97X-D3(BJ)": {"parts": [{"part": "Ru", "count": 1, "Hirshfeld_charge_e": 0.34, "Hirshfeld_spin": 0.84}, {"part": "Me", "count": 1, "distances_Å": {"Ru–C": 1.994}, "Hirshfeld_charge_e": -0.2, "Hirshfeld_spin": 0.01}, {"part": "Cl", "count": 1, "distances_Å": {"Ru–Cl": 2.248}, "Hirshfeld_charge_e": -0.34, "Hirshfeld_spin": 0.03}, {"part": "Cl", "count": 2, "distances_Å": {"Ru–Cl": 2.309}, "Hirshfeld_charge_e": -0.4, "Hirshfeld_spin": 0.07}], "angles_degrees": {"C–Ru–Cl": [97, 105], "Cl–Ru–Cl": [101, 150]}, "zero_point_energy_eV": 1.07, "harmonic_wavenumbers_cm⁻¹": "79 88 121 124 144 178 315 344 378 592 740 768 1246 1438 1459 3003 3100 3139", "atoms_Å": "Ru 0.000 0.000 0.000; C -0.099 0.823 1.813; H 0.840 0.674 2.352; H -0.913 0.307 2.345; H -0.333 1.888 1.737; Cl 1.659 1.091 -1.054; Cl 1.084 -1.942 0.619; Cl -1.847 1.052 -0.901"}}], "notes_on_the_results": {"doubts": ["CCSD(T) is unsure, since its triples move it by 0.76 eV for e⁻ + RuMeCl3 → RuCl3⁻ + CH3⁺ + e⁻ (and over 0.6 eV for 1 more threshold).", "The methods disagree on the spin of RuMeCl3: the triplet is lower in r²SCAN-D4, by up to 0.02 eV. The relaxed RuMeCl3 is taken as the singlet in every method.", "The methods disagree on the spin of RuMeCl3⁻: the quartet is lower in PBE0-D3(BJ) and r²SCAN-D4, by up to 0.11 eV. The relaxed RuMeCl3⁻ is taken as the doublet in every method.", "In the reference determinant of B2GP-PLYP-D3(BJ), RuMeCl3⁻ is a mixture of spins (⟨S²⟩ is 0.92, against 0.75 for a pure doublet), which makes B2GP-PLYP-D3(BJ) less sure.", "The methods disagree on the spin of RuMeCl2⁺: the quintet is lower in PBE0-D3(BJ) and r²SCAN-D4, by up to 0.09 eV. The relaxed RuMeCl2⁺ is taken as the triplet in every method.", "In the reference determinant of CCSD(T), RuMeCl3⁻ at the neutral's structure is a mixture of spins (⟨S²⟩ is 1.00, against 0.75 for a pure doublet), which makes CCSD(T) and B2GP-PLYP-D3(BJ) less sure."]}, "run_times": ["search over shapes, conformers and spins, with the learned potential OrbMol-v2, 2 runs (7 to 8 atoms): 20 to 28 s each on 4 vCPUs (AMD EPYC, Intel Xeon).", "ωB97X-D3(BJ) relaxations of a neutral species, with its vibrations, and its single points in four functionals and with spin–orbit coupling, and its ions at that structure, its Hartree–Fock orbitals and its dipole in small fields, in PySCF (8 atoms): 1,722 s on 8 vCPUs (AMD EPYC).", "CCSD(T) in a quadruple-zeta basis, in PySCF, 18 runs (4 to 8 atoms): 456 to 11,322 s each on 16 vCPUs (AMD EPYC, Intel Xeon).", "search over the ions' shapes, conformers and spins, with the learned potential OrbMol-v2, 4 runs (4 to 8 atoms): 24 to 52 s each on 4 vCPUs (AMD EPYC).", "ωB97X-D3(BJ) relaxations of a cation, with its vibrations, and its single points in four functionals and with spin–orbit coupling, in PySCF (8 atoms): 1,629 s on 8 vCPUs (AMD EPYC).", "ωB97X-D3(BJ) relaxations of an anion, with its vibrations, and its single points in four functionals and with spin–orbit coupling, in PySCF (8 atoms): 2,664 s on 8 vCPUs (AMD EPYC).", "ωB97X-D3(BJ) relaxations of a neutral species, with its vibrations, and its single points in four functionals and with spin–orbit coupling, and its ions at that structure, its Hartree–Fock orbitals and its dipole in small fields, in PySCF, 4 runs (1 to 7 atoms): 20 to 1,460 s each on 4 vCPUs (AMD EPYC, Intel Xeon).", "ωB97X-D3(BJ) relaxations of a cation, with its vibrations, and its single points in four functionals and with spin–orbit coupling, in PySCF, 4 runs (1 to 7 atoms): 14 to 1,986 s each on 4 vCPUs (AMD EPYC).", "ωB97X-D3(BJ) relaxations of an anion, with its vibrations, and its single points in four functionals and with spin–orbit coupling, in PySCF, 4 runs (1 to 7 atoms): 13 to 1,689 s each on 4 vCPUs (AMD EPYC).", "CCSD(T) in a quadruple-zeta basis, in PySCF, 6 runs (1 to 4 atoms): 6 to 14 s each on 4 vCPUs (AMD EPYC).", "a repeat of a neutral's Hartree–Fock orbitals, in PySCF (8 atoms): 13 s on 16 vCPUs (AMD EPYC)."]}